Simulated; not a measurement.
{"what": "the Si 2p and O 1s XPS lines at a defect", "defect": "a dangling bond on Si, backed by two Si and one Ge (a centre of the Pb family)", "place": "0.9 Å into the Si₀.₇₅Ge₀.₂₅ from interface 1, strained Si₀.₇₅Ge₀.₂₅(001) under SiO₂", "stack": "SiO₂ on strained Si₀.₇₅Ge₀.₂₅(001)", "series": ["XPS lines: the dangling bonds of one stack, in a stack of SiO₂ on strained Si₀.₇₅Ge₀.₂₅(001)", "XPS lines: the dangling bond left at site 106 in a stack of SiO₂ on Si(001) (model 3), and in stacks of the same bonding, by the channel's share of Ge"], "model": "The clean cell has 208 atoms and is 10.9 × 10.9 Å in the plane. It repeats 18 Å of Si₀.₇₅Ge₀.₂₅ and 12 Å of amorphous SiO₂, with no vacuum. In the plane the Si₀.₇₅Ge₀.₂₅ has r²SCAN's lattice constant of Si (a = 5.444 Å). The alloy is ordered, but its atoms that bond to the film's anions are all Si, and so are those that bear H. Its band edges are those of a 16-atom cell of another order, which in r²SCAN lay within 0.06 eV (about 10% of the gap) of the mean of six random 64-atom ones. The film is one small, fully bonded network of about 2.2 g/cm³, which stands in for the glass. The channel's atoms with one, two and three bonds to O number 2, 5 and 2 at interface 1, and 2, 5 and 0 at interface 2. The cell has the bonds of a model of SiO₂ on Si(001). That is one of 48 networks that were annealed by switching bonds under a model of springs, with six H atoms on chosen sorts of site. The learned potential PET-MAD relaxed the lowest, and r²SCAN chose among eight for a low energy, a clean gap, a small field in the channel and a usual density. The cell was aged until 47 anneals and pushes with PET-MAD proposed nothing that r²SCAN put 0.01 eV lower. r²SCAN then relaxed its atoms and its period. A real interface has many local structures, and this is only one. The disorder of so small a cell leaves a built-in field of about 0.5 V/nm in the film, in HSE06, which shifts its levels with depth. The alloy's order has two planes of pure Si and two of half Ge in turn, which a trend with depth will follow. The three planes beside interface 2 have no Ge.", "method": "XPS binding energies by ΔSCF in VASP 6.6.1, with plane waves to 420 eV and PAW potentials, in the screened hybrid HSE06, the meta-GGA r²SCAN and the GGA PBEsol, each self-consistent. A binding energy is the total energy with one core electron taken from one atom, less the ground state's, with the atoms held. The valence electrons relax about the hole. The hole is spherical and has no spin, and the other core electrons are frozen, so there are no multiplets, spin–orbit splittings, satellites or widths. The structures were relaxed beforehand in our DFT code's HSE06. The runs have the one k-point (¼, ¼, ¼). The electron leaves the cell, and the hole's periodic images are removed by this study's own solution of Komsa and Pasquarello's model, with the layers' calculated optical permittivities. That leaves a lone hole at its nearest interface, with the thick layer on each side going on for ever, and with any layer of under 8.5 Å between them as it is. No layer has free carriers. The defect has the lowest form that a search found near its site, from starts that were built by rule or proposed by learned potentials. It's named as it was built, and its bonds show what it became. Only a few of the added and near atoms have a hole. Most near ones were picked for a bond to an added atom or for the largest change of their potential in our DFT code, so they aren't typical. Each charge has the spin that a search for lower electronic states found in our DFT code, and keeps it with the hole. Of the charges that stayed at the defect, those given are up to three that HSE06 has lowest as the Fermi level crosses the gap of Si₀.₇₅Ge₀.₂₅, with the one at its top, and the neutral one of a bare O vacancy. None under −4 was tried, and those over +4 only for some impurities and added protons. The defect's own images are removed by that model too, with static permittivities, and its cell is lined up with the clean stack at the far atoms. The PAW files are Ge_d_GW, H, O and Si_GW. VASP's warning from BRMIX comes once, as a charged cell's run starts from neutral atoms' densities, and is harmless there. Where mixing didn't settle, a run went on by direct minimisation, and any error from FEXCP is that first try's.", "known_errors": "Against measurements, this study's HSE06 values (r²SCAN's at metals) were off on average by 0.32 eV (28.4%) in 55 shifts of atoms at interfaces or defects (with the right sign in 50 of the 51 of 0.3 eV or more), 0.33 eV (12.1%) in 16 shifts between layers (with the right sign in 16 of the 16 of 0.3 eV or more) and 0.42 eV (42% of a typical shift of 1 eV) in 38 lines counted from another element's or from a metal's Fermi level. Our marks are 25% with nine right signs in ten for each of the first two groups, and 0.5 eV for the third. By those, the first misses. Without GeO₂'s values, whose miss led us to change Ge's PAW file, the first group was 0.29 eV (26.6%) off, and the first misses. 49 more measured values have no calculated one. A measured peak's assignment to a bonding is itself often inferred, and some were measured on another shell, as Ga's and Ge's 3d. Of the shifts in the first two groups, Si's 36 were 0.20 eV (10.8%) off; O's 12 were 0.50 eV (32.1%) off. As a test of the frozen core, HSE06's shifts between gas molecules were set against all-electron ΔSCF in PySCF: Si 2p was, on average over 5 shifts, 0.26 eV (12%) too large; O 1s was, on average over 15 shifts, 0.02 eV (1%) off. In r²SCAN, a cell of twice the area moved six shifts in three clean stacks by up to 0.04 eV (4% of a shift of 1 eV), and a 4 × 4 mesh of k-points by up to 0.01. A shift between two layers includes this model's interface dipole. Its error can only be judged from the band offsets, which have the functional's own error too. Over this study's defects the size checks average 0.02, 0.03 and 0.07 eV at charges 0, ±1 and ±2 (about 9, 3 and 6% of the initial-state changes), though far-reaching forms have none. At ±3 and ±4, where few have one, the correction for the defect's images averages 0.4 eV (25%). No higher charge has one, so those are the least sure. ", "notes": ["An unpaired electron splits the lines of the atoms that it lies on, and the values are of the mean.", "No value is given where it wasn't run, as r²SCAN's hole had drawn electrons into an empty level. That is so in HSE06 for Si100 in charge 0.", "No value is given where the hole pulls an empty level under the filled ones, and draws electrons into it, which sudden photoemission need not do. That is so in r²SCAN and PBEsol for Si100 in charge 0.", "No value is given where the far atoms' levels don't move as a lone hole would move them, so that its images can't be removed. That is so in PBEsol for O174 in charge 0."], "conventions": "A shift is positive where the binding energy is higher, and counts from a layer's mean line in the clean stack: Si 2p from that of the Si₀.₇₅Ge₀.₂₅ and O 1s from that of the amorphous SiO₂. A mean line is that of the layer's regular inner atoms, with their mean initial state and the mean screening of up to three of them. A shift's initial-state part is that of the core's Kohn–Sham level in the ground state, and its final-state part is the rest, which comes from how the hole is screened. Each binding energy is calculated as a difference from the same line in a gas, and put on an absolute scale by the measured Si 2p at 107.3 eV in SiH₄ (as given in Ozaki, arXiv:1607.05544, 2016) and O 1s at 539.9 eV in H₂O (as given in Huang, J. Chem. Theory Comput., 20, 7990, 2024). A shift uses no measured value. The valence edge of Si₀.₇₅Ge₀.₂₅ is its bulk's, at the layer's middle in the clean stack, in each functional's own bands, and a crystal's includes spin–orbit coupling. Its distance from this cell's last filled level is our DFT code's, with r²SCAN's for PBEsol. A measurement from the Fermi level is higher by that level's height over the edge. An IAO charge is an atom's charge in our DFT code's intrinsic atomic orbitals, in HSE06, without the hole. Atoms keep their numbers in the clean stack. A depth counts from the plane that divides two layers, which an interface's own atoms can lie on either side of. Both interfaces are strained Si₀.₇₅Ge₀.₂₅(001) under SiO₂. Added atoms follow the last. A change is an atom's binding energy with the defect, less its own in the clean stack. Places in Å count from the defect's centre, with z across the layers. A size check is what a cell of twice the area, relaxed again, would add to a line's initial-state part, going by the potential at that atom in our DFT code's HSE06. The values don't include it.", "mean_lines_of_the_clean_stack": [{"line": "Si 2p", "layer": "Si₀.₇₅Ge₀.₂₅", "inner_atoms": 56, "of_which_a_hole_counts_in_the_mean": 1, "shift_eV": "the zero", "Si 2p binding energy from the valence edge of Si₀.₇₅Ge₀.₂₅, eV": {"HSE06": 99.41, "r²SCAN": 99.53, "PBEsol": 99.84}, "standard_deviation_of_their_initial_state_shifts_in_PBEsol_eV": 0.09, "slope_of_the_layer's_initial_state_shifts_along_z_in_PBEsol_eV_per_nm": -0.04, "part of the line that is screening by the other layers, in the continuum model, eV": 0.02}, {"line": "Si 2p", "layer": "amorphous SiO₂", "inner_atoms": 17, "of_which_a_hole_counts_in_the_mean": 3, "shift_eV": {"HSE06": 4.19, "r²SCAN": 4.3, "PBEsol": 3.9}, "Si 2p binding energy from the valence edge of Si₀.₇₅Ge₀.₂₅, eV": {"HSE06": 103.6, "r²SCAN": 103.83, "PBEsol": 103.75}, "standard_deviation_of_their_initial_state_shifts_in_PBEsol_eV": 0.22, "slope_of_the_layer's_initial_state_shifts_along_z_in_PBEsol_eV_per_nm": 0.67, "part of the line that is screening by the other layers, in the continuum model, eV": -0.24}, {"line": "O 1s", "layer": "amorphous SiO₂", "inner_atoms": 28, "of_which_a_hole_counts_in_the_mean": 3, "shift_eV": "the zero", "O 1s binding energy from the valence edge of Si₀.₇₅Ge₀.₂₅, eV": {"HSE06": 532.59, "r²SCAN": 532.88, "PBEsol": 533.03}, "standard_deviation_of_their_initial_state_shifts_in_PBEsol_eV": 0.15, "slope_of_the_layer's_initial_state_shifts_along_z_in_PBEsol_eV_per_nm": 0.67, "part of the line that is screening by the other layers, in the continuum model, eV": -0.24}], "the_same_atoms_in_the_clean_stack": [{"atom": "Si100", "place": "0.9 Å into the Si₀.₇₅Ge₀.₂₅ from interface 1", "bonds_angstrom": {"H106": 1.487, "Si105": 2.304, "Si92": 2.32, "Ge93": 2.398}, "iao_charge": 0.06, "Si 2p shift, eV": {"HSE06": 0.01, "r²SCAN": 0.04, "PBEsol": -0.02}, "parts_of_PBEsol's_shift_eV": {"initial_state": -0.31, "final_state": 0.29}}, {"atom": "O174", "place": "1.5 Å into the amorphous SiO₂ from interface 1", "bonds_angstrom": {"Si135": 1.623, "Si105": 1.652}, "bond_angles_degrees": [132], "iao_charge": -0.91, "O 1s shift, eV": {"HSE06": -0.82, "r²SCAN": -0.83, "PBEsol": -0.84}, "parts_of_PBEsol's_shift_eV": {"initial_state": 0.0, "final_state": -0.84}}], "with_the_defect": [{"charge": "0", "net_spin_moment_mu_B": 1, "hirshfeld_spins_in_dft's_HSE06": {"Si100": 0.57}, "Fermi levels at which our DFT code's HSE06 has it lowest of the charges that stayed at the defect, in eV over the valence edge of Si₀.₇₅Ge₀.₂₅ where that layer comes nearest, in a gap of 0.91 eV": [0.0, 0.56], "place": "0.9 Å into the Si₀.₇₅Ge₀.₂₅ from interface 1", "atoms_with_a_hole": [{"atom": "Si100", "which": "0.0 Å from the defect's centre", "place": "0.9 Å into the Si₀.₇₅Ge₀.₂₅ from interface 1", "bonds_angstrom": {"Si105": 2.298, "Si92": 2.308, "Ge93": 2.385}, "bond_angles_degrees": [100, 113, 115], "iao_charge": -0.05, "size_check_eV": 0.02}, {"atom": "O174", "which": "3.1 Å from the defect's centre", "place": "1.5 Å into the amorphous SiO₂ from interface 1", "bonds_angstrom": {"Si135": 1.624, "Si105": 1.649}, "bond_angles_degrees": [132], "iao_charge": -0.91, "O 1s shift, eV": {"HSE06": -0.84, "r²SCAN": -0.88}, "change_eV": {"HSE06": -0.02, "r²SCAN": -0.04}, "size_check_eV": 0.01}], "near_atoms_angstrom": {"Si100": [0.0, 0.0, 0.0], "Si105": [1.35, -1.01, 1.56], "Si92": [-1.15, -1.45, -1.37], "Ge93": [1.62, 1.31, -1.17], "O174": [1.97, 0.26, 2.4], "O200": [0.78, -2.04, 2.7], "O107": [-2.88, 2.12, -0.72], "Si82": [0.22, 2.7, -2.51], "Si99": [-2.15, -3.04, 0.04], "Si83": [-2.54, -0.18, -2.75], "Ge103": [2.95, -2.42, 0.44], "Si84": [0.31, -2.73, -2.71], "Si87": [2.92, -0.08, -2.65], "O190": [-2.87, -2.4, 1.35], "Si101": [3.34, 2.45, 0.07], "O208": [-0.94, -4.01, 0.57], "O108": [-1.65, 3.9, 0.36]}, "PBEsol's initial-state changes of the near atoms' lines, with no hole, eV": {"Si100 2p": 0.08, "Si105 2p": 0.03, "Si92 2p": -0.01, "Ge93 2p": -0.02, "O174 1s": -0.02, "O200 1s": 0.0, "O107 1s": 0.01, "Si82 2p": -0.01, "Si99 2p": -0.01, "Si83 2p": -0.01, "Ge103 2p": 0.03, "Si84 2p": -0.01, "Si87 2p": 0.0, "O190 1s": -0.02, "Si101 2p": -0.01, "O208 1s": -0.02, "O108 1s": -0.01}}, {"charge": "−1", "net_spin_moment_mu_B": 0, "Fermi levels at which our DFT code's HSE06 has it lowest of the charges that stayed at the defect, in eV over the valence edge of Si₀.₇₅Ge₀.₂₅ where that layer comes nearest, in a gap of 0.91 eV": [0.56, 0.91], "place": "0.7 Å into the Si₀.₇₅Ge₀.₂₅ from interface 1", "atoms_with_a_hole": [{"atom": "Si100", "which": "0.0 Å from the defect's centre", "place": "0.7 Å into the Si₀.₇₅Ge₀.₂₅ from interface 1", "bonds_angstrom": {"Si105": 2.311, "Si92": 2.344, "Ge93": 2.44}, "bond_angles_degrees": [90, 100, 102], "iao_charge": -0.28, "Si 2p shift, eV": {"HSE06": -1.46, "r²SCAN": -1.42, "PBEsol": -1.26}, "parts_of_PBEsol's_shift_eV": {"initial_state": -1.33, "final_state": 0.07}, "change_eV": {"HSE06": -1.48, "r²SCAN": -1.46, "PBEsol": -1.24}, "parts_of_PBEsol's_change_eV": {"initial_state": -1.02, "final_state": -0.22}, "size_check_eV": -0.01}, {"atom": "O174", "which": "3.1 Å from the defect's centre", "place": "1.5 Å into the amorphous SiO₂ from interface 1", "bonds_angstrom": {"Si135": 1.613, "Si105": 1.673}, "bond_angles_degrees": [131], "iao_charge": -0.92, "O 1s shift, eV": {"HSE06": -1.51, "r²SCAN": -1.5, "PBEsol": -1.42}, "parts_of_PBEsol's_shift_eV": {"initial_state": -0.53, "final_state": -0.89}, "change_eV": {"HSE06": -0.69, "r²SCAN": -0.67, "PBEsol": -0.58}, "parts_of_PBEsol's_change_eV": {"initial_state": -0.54, "final_state": -0.04}, "size_check_eV": -0.02}], "near_atoms_angstrom": {"Si100": [0.0, 0.0, 0.0], "Si105": [1.53, -1.21, 1.24], "Si92": [-0.78, -1.61, -1.51], "Ge93": [1.81, 0.98, -1.31], "O174": [2.26, 0.0, 2.14], "O107": [-2.67, 1.98, -1.02], "O200": [1.03, -2.28, 2.42], "Si82": [0.51, 2.42, -2.71], "Si83": [-2.23, -0.45, -2.94], "Si99": [-1.84, -3.25, -0.21], "O190": [-2.6, -2.66, 1.11], "O108": [-1.4, 3.68, 0.13], "Ge103": [3.19, -2.63, 0.2], "Si135": [1.95, 0.56, 3.61], "Si89": [-3.68, 0.89, -1.73], "Si84": [0.57, -2.96, -2.9], "Si101": [3.58, 2.18, -0.18]}, "PBEsol's initial-state changes of the near atoms' lines, with no hole, eV": {"Si100 2p": -1.02, "Si105 2p": -0.59, "Si92 2p": -0.5, "Ge93 2p": -0.51, "O174 1s": -0.54, "O107 1s": -0.32, "O200 1s": -0.52, "Si82 2p": -0.35, "Si83 2p": -0.36, "Si99 2p": -0.37, "O190 1s": -0.36, "O108 1s": -0.32, "Ge103 2p": -0.38, "Si135 2p": -0.4, "Si89 2p": -0.28, "Si84 2p": -0.38, "Si101 2p": -0.34}}], "agreement_of_the_functionals_on_the_changes": {"margin": 0.1, "all methods": {"on_each_atom's_sign": {"agree": 2, "disagree": 0, "too_close_to_tell": 1}, "on_each_pair's_order": {"agree": 3, "disagree": 0}}, "r²SCAN against HSE06": {"on_each_atom's_sign": {"agree": 2, "disagree": 0, "too_close_to_tell": 1}, "on_each_pair's_order": {"agree": 3, "disagree": 0}, "mean_difference": 0.00667, "mean_absolute_difference_as_percent_of_the_mean_size": 2.7, "mean_absolute_difference_in_changes_between_atoms_as_percent_of_their_mean_size": 2.7}, "PBEsol against HSE06": {"on_each_atom's_sign": {"agree": 2, "disagree": 0}, "on_each_pair's_order": {"agree": 1, "disagree": 0}, "mean_difference": 0.175, "mean_absolute_difference_as_percent_of_the_mean_size": 16.1, "mean_absolute_difference_in_changes_between_atoms_as_percent_of_their_mean_size": 16.5}}, "median minutes for one hole on 32 CPUs, with each functional starting from the last one's orbitals": {"PBEsol": 3.5, "r²SCAN": 4.1, "HSE06": 20.3}, "run_times": ["single points of the ground state in VASP, in PBEsol, then r²SCAN, then HSE06, 3 runs (207 to 208 atoms): 2,430 to 3,092 s each on 32 vCPUs (AMD EPYC, Intel Xeon).", "single points with a core hole in VASP, in PBEsol, then r²SCAN, then HSE06, 12 runs (207 to 208 atoms): 1,004 to 3,369 s each on 32 vCPUs (AMD EPYC, Intel Xeon).", "single points with a core hole in VASP, in PBEsol, then r²SCAN (207 atoms): 1,146 s on 32 vCPUs (AMD EPYC)."]}